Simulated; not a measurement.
{"formula": "Nb4Mn3Fe", "space_group": "Pmmm", "property": "magnetic ground state among collinear orders", "method": {"name": "r²SCAN", "program": "dft", "known_error": "On metals of V to Ni other than oxides and halides in our tests, it told rightly whether a magnet has a net moment or is an antiferromagnet in 82 of 96, made strong magnets' net moments 14% too large on average, and gave moments to 13 of 22 that have no magnetic order. Its competing phases and elements may have used any of our builds. Put on one zero, their energies agreed within 0.13 meV per atom in nine of ten, but about one magnetic run in fifty ended in another state."}, "notes": ["The moments are spins alone, and a site's is that within a sphere whose radius is about 0.4 of its atom's shortest bond.", "A label such as Nb3 counts that element's sites, in the structure's order.", "r²SCAN puts the magnetic metals Cr, Fe and Co too low in energy beside many of their compounds, so one that has been made can seem unstable, most of all where that element is among its competing phases.", "Plain r²SCAN's moments in the antiferromagnetic metals that we tested were about right where the measured ones are large, but 1 to 2 μB too high where those are about 2 μB or less. Plain r²SCAN also gives moments, small or large, to many metals that have no magnetic order."], "caution": "Some of these results are doubtful; see the notes after them.", "structure": {"cell": {"a": 3.056, "b": 4.322, "c": 8.649}, "sites": [["Nb", "1a", 0, 0, 0], ["Nb", "1c", 0, 0, 0.5], ["Nb", "2r", 0, 0.5, 0.2481], ["Mn", "1f", 0.5, 0.5, 0], ["Mn", "2s", 0.5, 0, 0.2492], ["Fe", "1h", 0.5, 0.5, 0.5]], "relaxed_in": "r²SCAN", "starting_structure": "a calculated one from the Alexandria database"}, "values": {"magnetic_order": "antiferromagnetic", "kind_of_order_is_decided_in_this_method": true, "net_moment_μB_per_formula_unit": 0.0, "site_moments_μB": {"Nb3": [0.06, -0.06], "Fe": [1.79, -1.79]}, "list_of_orders": [{"order": "the ground state's order (spins opposed in none of the Fe–Fe pairs at 3.06 Å, all at 4.33 Å and all at 8.63 Å)", "energy_meV_per_magnetic_atom": -15.5}, {"order": "spins opposed in none of the Fe–Fe pairs at 3.06 Å, all at 4.33 Å and none at 8.63 Å", "energy_meV_per_magnetic_atom": -15.5}, {"order": "parallel spins", "energy_meV_per_magnetic_atom": 0}, {"order": "spins opposed in all of the Fe–Fe pairs at 3.06 Å, all at 4.33 Å and none at 8.63 Å", "energy_meV_per_magnetic_atom": 30}]}, "ground_state": {"method": "r²SCAN", "program": "dft", "energy_above_hull_meV_per_atom": 86}, "notes_on_the_results": {"notes": ["By their coarse meshes of k-points, the list's energies can be several meV off.", "Spins are parallel out to 3.06 Å, and opposed in all of the Fe–Fe pairs at 4.32 Å and in all at 5.29 Å. The spins form alternating (011) layers, 3.9 Å apart.", "This is the lowest state found from 29 collinear starts. The list's distances and energies, per Fe, are from rougher runs with fewer k-points, on the structure relaxed from parallel spins. With the two compared states relaxed and with the full k-points, this state lies 12.8 meV per Fe below parallel spins. The list leaves out further states, from +38 up."]}}